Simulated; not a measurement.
{"formula": "Ba2PdIn", "space_group": "R3m", "property": "electric field gradients and quadrupole couplings", "method": {"name": "r²SCAN+rVV10", "program": "our DFT code", "known_error": "In our tests on 74 crystals, none a known magnet or with a U, 83 quadrupole couplings lay typically 10% from the measured ones, but small ones can be far off, and in four salts with nearly degenerate d orbitals Fe's Mössbauer splittings were mostly 1.6 to 3 times too large."}, "notes": ["The gradients are for atoms at rest. Vzz is the tensor's principal value of largest size. A coupling is the size of eQVzz/h, for the isotope's tabulated quadrupole moment Q (Stone, IAEA, INDC(NDS)-0833, 2021). A site's number counts its element's sites in the structure's order.", "Spin–orbit coupling is left out, which can move the gradients at and beside In. In our tests it moved some heavy elements' by next to nothing, and Bi's in Bi₂Se₃ by over half.", "The gradient at Pd is what is left of large parts that cancel. In our repeats of gradients over 0.3 × 10²¹ V/m² that passed our other checks, our DFT code's and VASP's sizes differed by over a quarter at 3 of 36 sites of Pd and 12 of 55 of Pt.", "The gradients are those of the magnetic state, whose order, uneven filling of the orbitals or slight distortion can give a site a gradient or an asymmetry that the structure's symmetry forbids. Where it makes a site's atoms differ, the largest is given. An NQR line leaves out the hyperfine field of that order, which would split it.", "The remaining notes are on the crystal's structure and ground state.", "r²SCAN+rVV10 can give a metal moments that are too large, or that the real one lacks, and can choose the wrong order."], "caution": "The crystal's structure or ground state is in some doubt; see the notes after the results.", "structure": {"cell": {"a": 4.765, "c": 24.794}, "sites": [["Ba", "3a", 0, 0, 0], ["Ba", "3a", 0, 0, 0.1721], ["Pd", "3a", 0, 0, 0.4174], ["In", "3a", 0, 0, 0.7531]], "relaxed_in": "r²SCAN+rVV10", "starting_structure": "a guess, made by putting other elements into a known structure and scaling its cell"}, "values": {"sites": {"Ba1": {"Vzz_1e21_V_per_m2": 1.33, "asymmetry": 0.0, "isotope": "137Ba", "quadrupole_coupling_size_MHz": 7.61, "highest_NQR_line_MHz": 3.8}, "Ba2": {"Vzz_1e21_V_per_m2": null}, "Pd": {"Vzz_1e21_V_per_m2": 9.12, "asymmetry": 0.0, "isotope": "105Pd", "quadrupole_coupling_size_MHz": 146, "highest_NQR_line_MHz": 43.7}, "In": {"Vzz_1e21_V_per_m2": 12.7, "asymmetry": 0.0, "Vzz_axis": "along c", "isotope": "115In", "quadrupole_coupling_size_MHz": 237, "highest_NQR_line_MHz": 39.5}}}, "ground_state": {"method": "r²SCAN+rVV10", "program": "our DFT code", "energy_above_hull_meV_per_atom": 78, "magnetic_order": "ferromagnetic", "kind_of_order_is_decided_in_this_method": false}, "notes_on_the_results": {"notes": ["In 10²¹ V/m², Vzz comes out as +1.66 (asymmetry 0.00) at Ba2. That isn't given as a value, since it changes much with the k-points.", "By Löwdin's projections, In's p orbital along the axis of Vzz holds 0.74 electrons, and the two across it 0.74 each on average. These counts move charge from anions to cations, so they compare only between sites with like neighbours, and to about 0.03 electron. In our tests an imbalance of under 0.2 electron followed the gradient poorly.", "At Ba1 and Pd, a coarser mesh of k-points may change the gradient by up to a quarter, or by 0.04 × 10²¹ V/m² where it is small.", "The remaining notes are on the crystal's structure and ground state.", "The magnetic order is undecided, since a rougher run with opposed spins, which are slight within the atomic spheres, ended near or below parallel spins and wasn't followed up."]}, "run_times": {"this_property": ["Our DFT code, r²SCAN+rVV10 single point with electric field gradients, 2 runs (4 atoms, spin-polarised): 2.8 min (2,916 k-points) and 6.0 min (6,912 k-points) on 16 vCPUs (AMD EPYC).", "Our DFT code, r²SCAN+rVV10 single point (4 atoms, 1,372 k-points, spin-polarised): 96 s on 16 vCPUs (AMD EPYC).", "Together these used 2.8 vCPU-hours."]}}